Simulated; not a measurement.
{"formula": "YTaC2", "space_group": "R-3m", "property": "band gap", "method": {"name": "HSE06, without phonons or spin–orbit coupling, but for the values that name the coupling", "program": "dft", "known_error": "In our tests HSE06 closed several narrow gaps, of up to 0.3 eV, and an optical one of 0.75 eV. A zero can also be false where the real crystal has a lower symmetry."}, "structure": {"cell": {"a": 3.297, "c": 16.766}, "sites": [["Y", "3a", 0, 0, 0], ["Ta", "3b", 0, 0, 0.5], ["C", "6c", 0, 0, 0.2388]], "relaxed_in": "r²SCAN", "starting_structure": "a calculated one from the Alexandria database"}, "values": {"band_gap_eV": 0.0, "band_gap_with_spin_orbit_eV": 0.0}, "ground_state": {"method": "r²SCAN", "program": "dft", "energy_above_hull_meV_per_atom": 0, "band_gap_eV": 0.0, "band_gap_with_spin_orbit_eV": 0.0, "magnetic_order": "none"}, "notes_on_the_results": {"notes": ["When HSE06 is made self-consistent with spin–orbit coupling, there is still no gap."]}, "run_times": {"this_property": ["HSE06 single point with band energies (4 atoms, 256 k-points, bands at 4 k-points): 9 s on 16 vCPUs (AMD EPYC).", "r²SCAN+SOC single point with band energies (4 atoms, 500 k-points, with a search for the band edges over many further k-points): 11 s on 4 vCPUs (AMD EPYC).", "HSE06+SOC single point with band energies (4 atoms, 256 k-points, bands at 3 k-points): 42 s on 16 vCPUs (AMD EPYC).", "Together these used 14 vCPU-minutes."]}}